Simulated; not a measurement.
{"formula": "NbPd2Pt", "space_group": "Pmmn", "property": "Bader charges", "method": {"name": "r²SCAN, with Bader's analysis of the density", "program": "our DFT code", "known_error": "In our tests on over 100 crystals, our DFT code's and VASP's mean charges of an element differed by 0.01 e in the median, and by about 0.3 e at most, in perchlorates, where our DFT code's match a calculation with all the electrons."}, "notes": ["A Bader charge is not an oxidation state: in a salt it's usually smaller, and in an alloy it also counts how the atoms share the space.", "Our own script averages the atoms' charges, and gives any maximum of the density on a bond between two like atoms of a non-metal or metalloid to those atoms.", "Electrons between the atoms, as in an electride, count as an atom's unless the density has a maximum there.", "The values leave out spin–orbit coupling."], "values": {"mean_charges_e": {"Nb": 1.58, "Pd": -0.37, "Pt": -0.84}, "mean_basin_volumes_Å3": {"Nb": 12.4, "Pd": 15.6, "Pt": 18.2}}, "structure": {"origin_choice": 2, "cell": {"a": 4.578, "b": 5.494, "c": 4.91}, "sites": [["Nb", "2a", 0.25, 0.25, 0.1483], ["Pd", "4e", 0.25, 0.5001, 0.6558], ["Pt", "2b", 0.25, 0.75, 0.1523]], "relaxed_in": "r²SCAN", "starting_structure": "a calculated one from the Open Quantum Materials Database"}, "ground_state": {"method": "r²SCAN", "program": "our DFT code", "energy_above_hull_meV_per_atom": 6, "magnetic_order": "none"}, "run_times": {"this_property": ["Our DFT code, r²SCAN single point with Bader charges (8 atoms, 756 k-points): 40 s on 4 vCPUs (AMD EPYC)."]}}